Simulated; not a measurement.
{"formula": "BaPd2", "space_group": "Fd-3m", "property": "Bader charges", "method": {"name": "r²SCAN, with Bader's analysis of the density", "program": "our DFT code", "known_error": "In our tests on over 100 crystals, our DFT code's and VASP's mean charges of an element differed by 0.01 e in the median, and by about 0.3 e at most, in perchlorates, where our DFT code's match a calculation with all the electrons."}, "notes": ["A Bader charge is not an oxidation state: in a salt it's usually smaller, and in an alloy it also counts how the atoms share the space.", "Our own script averages the atoms' charges, and gives any maximum of the density on a bond between two like atoms of a non-metal or metalloid to those atoms.", "Electrons between the atoms, as in an electride, count as an atom's unless the density has a maximum there."], "structure": {"origin_choice": 2, "cell": {"a": 8.013}, "sites": [["Ba", "8a", 0.125, 0.125, 0.125], ["Pd", "16d", 0.5, 0.5, 0.5]], "relaxed_in": "r²SCAN", "starting_structure": "a calculated one from the Materials Project"}, "values": {"mean_charges_e": {"Ba": 1.16, "Pd": -0.58}, "mean_basin_volumes_Å3": {"Ba": 23.1, "Pd": 20.6}}, "ground_state": {"method": "r²SCAN", "program": "our DFT code", "energy_above_hull_meV_per_atom": 0, "magnetic_order": "none"}, "run_times": {"this_property": ["Our DFT code, r²SCAN single point with Bader charges (6 atoms, 9×9×9 k-mesh): 9 s on 4 vCPUs (Intel Xeon)."]}}